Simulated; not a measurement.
{"formula": "Na2MgTe2", "space_group": "Ibam", "property": "relaxed structure and formation energy", "method": {"name": "r²SCAN+rVV10", "program": "dft"}, "notes": ["A learned potential took the relaxation's first steps, and DFT finished it. No distortion of lower symmetry was looked for, except any that an order of spins or orbitals brings, so the crystal may be unstable against one.", "The values with spin–orbit coupling rest on a further run, with no atom moved. All the others leave it out.", "The hull is built from a list of measured and predicted phases of these elements, in the same method. Most of those were relaxed by a learned potential and then loosely by DFT, which in a few left the potential's cell as it was.", "The formation energy is relative to bcc Na, hcp Mg and trigonal Te.", "Our list of phases has no other structure of this formula, so none was compared.", "The gap in r²SCAN+rVV10 is typically 20 to 30% too narrow, by our tests.", "With spin–orbit coupling a gap in r²SCAN+rVV10 is usually too narrow, so it needn't be nearer the real one than the gap without."], "values": {"formation_energy_eV_per_atom": -1.071, "energy_above_hull_meV_per_atom": 15, "cohesive_energy_eV_per_atom": 2.89, "band_gap_eV": 2.77, "gap_is_direct": true, "least_direct_gap_eV": 2.77, "density_g_per_cm3": 3.53, "volume_Å3_per_atom": 30.58, "magnetic_order": "none", "formation_energy_with_spin_orbit_eV_per_atom": -1.064, "band_gap_with_spin_orbit_eV": 2.58, "least_direct_gap_with_spin_orbit_eV": 2.58, "dimensions_of_bonding": 3, "is_polar": false, "nearest_neighbours_Å": {"Mg–Te": 2.79, "Na–Te": 3.1}, "neighbours": {"Na": "5 Te at 3.10 to 3.45 Å [NaTe₅ square pyramid]", "Mg": "4 Te at 2.79 Å [MgTe₄ tetrahedron, angles 105 to 116°]", "Te": "2 Mg at 2.79 Å (73° apart) and 5 Na at 3.10 to 3.45 Å"}, "shortest_distances_of_other_pairs_Å": {"Mg–Mg": 3.31, "Na–Mg": 3.54, "Na–Na": 3.96}, "lowest_mixture_of_other_formulas": [{"formula": "Na2Mg2Te3", "space_group": "C2/c", "share_of_atoms": 0.7, "formation_energy_eV_per_atom": -1.078, "structure_is_by_analogy": true}, {"formula": "Na2Te", "space_group": "Fm-3m", "share_of_atoms": 0.3, "formation_energy_eV_per_atom": -1.104, "structure_is_from": "the Materials Project"}], "energy_above_that_mixture_meV_per_atom": 15}, "structure": {"cell": {"a": 7.452, "b": 12.379, "c": 6.63}, "sites": [["Na", "8j", 0.1456, 0.3646, 0], ["Mg", "4a", 0, 0, 0.25], ["Te", "8j", 0.227, 0.1186, 0]], "relaxed_in": "r²SCAN+rVV10", "before_relaxation": {"source": "a calculated one, made by putting other elements into a structure from the Materials Project or the Crystallography Open Database and relaxing it with the learned potential PET-OMat", "space_group": "Ibam", "cell": {"a": 7.576, "b": 12.47, "c": 6.757}, "sites": [["Na", "8j", 0.1441, 0.3653, 0], ["Mg", "4a", 0, 0, 0.25], ["Te", "8j", 0.2254, 0.1178, 0]]}}, "notes_on_the_results": {"notes": ["Through its 5 Te, Na shares edges with 7 Na and 2 Mg, and corners with 6 Na (Na–Te–Na 97 to 174°) and 6 Mg. Through its 4 Te, Mg shares edges with 4 Na and 2 Mg, and corners with 12 Na.", "The relaxed crystal is itself among the listed phases, one from Alexandria.", "No moments survive from a start with parallel spins.", "The band gap is direct, at Γ. The valence bands are as high at a point near k = (0, 0, 0.5), to within 0.01 eV. Here k is in the reciprocal axes of the conventional cell."], "on_the_method": {"known_error": "On compounds with a large volume per atom in our tests, it missed measured formation enthalpies by 0.06 eV per atom and volumes by 1.7% on average. Its competing phases and elements may have used any of our builds. Put on one zero, their energies agreed within 0.13 meV per atom in nine of ten, but about one magnetic run in fifty ended in another state."}}, "run_times": {"relaxation_and_ground_state": ["r²SCAN+rVV10 single point, 3 runs (10 atoms): from 7 s (135 k-points) to 8 s (32 k-points, spin-polarised) on 4 vCPUs (AMD EPYC), summing to 22 s.", "r²SCAN+rVV10 relaxation (10 atoms, 32 k-points, 5 steps): 6 s on 16 vCPUs (AMD EPYC).", "r²SCAN+rVV10 single point with band energies, 3 runs (10 atoms, 32 k-points): from 4 s (bands at 12 k-points) to 20 s (bands at 65 k-points) on 4 vCPUs, summing to 38 s.", "r²SCAN+rVV10+SOC single point with band energies (10 atoms, 3×3×3 k-mesh, bands at 10 k-points): 18 s on 4 vCPUs (AMD EPYC).", "r²SCAN+rVV10+SOC single point with band energies (10 atoms, 3×3×3 k-mesh, with a search for the band edges over many further k-points): 3 s on one H100 GPU.", "Together these used 6.8 vCPU-minutes and 3 s of an H100."]}}